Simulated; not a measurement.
{"formula": "LiGaSe2", "space_group": "Pna2_1", "property": "relaxed structure and ground state", "method": {"name": "optB88-vdW", "program": "VASP 6.6.1", "in_general": "The crystal is relaxed with density functional theory in VASP, a plane-wave PAW code, using optB88-vdW, a nonlocal van der Waals functional, with spin. DFT starts from a learned potential's guess (PET-MAD or PET-OMat) where that lies near the starting structure, and from the starting structure too where the guess goes far. A few collinear magnetic orders are tried wherever a moment survives, and the relaxation keeps the starting symmetry unless such an order lowers it. All this is at 0 K, for perfectly ordered crystals, without zero-point energy, spin–orbit coupling or a Hubbard U. VASP gives the energies, forces and stresses, and our own optimiser moves the atoms and the cell, with the stress corrected for the finite cutoff."}, "structure": {"cell": {"a": 6.933, "b": 8.274, "c": 6.638}, "sites": [["Li", "4a", 0.0882, 0.1221, 0], ["Ga", "4a", 0.0747, 0.626, 0.0026], ["Se", "4a", 0.0694, 0.6215, 0.3723], ["Se", "4a", 0.0907, 0.1311, 0.3829]], "relaxed_in": "optB88-vdW", "starting_structure": "a measured one from the Crystallography Open Database", "before_relaxation": {"space_group": "Pna2_1", "cell": {"a": 6.832, "b": 8.237, "c": 6.535}, "sites": [["Li", "4a", 0.09, 0.122, 0], ["Ga", "4a", 0.073, 0.6259, 0.0049], ["Se", "4a", 0.0661, 0.6186, 0.3727], ["Se", "4a", 0.0936, 0.1348, 0.3884]]}}, "values": {"volume_Å3_per_atom": 23.8, "density_g_per_cm3": 4.09, "formation_energy_eV_per_atom": -0.935, "band_gap_eV": 1.96, "least_direct_gap_eV": 1.96, "magnetic_order": "none"}, "measured": ["Measured at an unlisted temperature: a = 6.832 Å, b = 8.237 Å and c = 6.535 Å (Isaenko et al., Crystal Research and Technology 38, 379, 2003; COD 1531591). The relaxed volume is 3.5% larger. In the measured cell, the relaxed fractional coordinates put every atom within 0.05 Å of its measured place."], "notes_on_the_results": {"notes": ["Relaxed LiGaSe₂: space group Pna2_1, 16 atoms in the primitive cell, 23.80 Å³ per atom, 4.09 g/cm³", "Neighbours: Li has 4 Se at 2.52 to 2.56 Å [LiSe₄ tetrahedron]. Ga has 4 Se (1 at 2.44 and 3 at 2.45 Å) [GaSe₄ tetrahedron]. Se1 has 2 Ga at 2.44 and 2.45 Å and 2 Li at 2.52 and 2.53 Å. Se2 has 2 Ga at 2.45 Å and 2 Li at 2.54 and 2.56 Å. The shortest Li–Ga distance is 3.95 Å.", "Formation energy: −0.935 eV per atom, from bcc Li (space group Im-3m), α-Ga (space group Cmce) and trigonal Se (space group P3_121).", "Magnetism: no moments survive from a start with parallel spins.", "Band gap (optB88-vdW): 1.96 eV, direct, at Γ."]}, "run_times": {"this_calculation": ["VASP, optB88-vdW single point, 2 runs (16 atoms): 38 s (3×3×3 k-mesh, spin-polarised, light settings) and 46 s (72 k-points) on 32 vCPUs (AMD EPYC).", "The learned potential PET-OMat, finite-difference Hessian to precondition DFT's relaxation (16 atoms): 11 s on 4 vCPUs (AMD EPYC).", "VASP, optB88-vdW relaxation (16 atoms, 3×3×3 k-mesh, 3 steps): 79 s on 32 vCPUs (AMD EPYC).", "VASP, optB88-vdW single point with band energies (16 atoms, 36 k-points, bands at 70 k-points): 95 s on 32 vCPUs (AMD EPYC).", "Together these used 2.3 vCPU-hours."]}}